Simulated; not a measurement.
{"formula": "K2CaHgSb2", "space_group": "Ibam", "property": "orbital make-up of the electronic states", "method": {"name": "r²SCAN+rVV10, with Löwdin's projections of the states", "program": "our DFT code", "known_error": "In our tests on 61 crystals, our DFT code and VASP agreed within 0.05 eV on a centre and 1 point on a share nine times in ten, but another choice of orbitals often changes a share by 10 to 60% of itself, and typically moves a centre by 0.1 eV, or by 0.3 for an early metal's d and 0.7 for a metal's p."}, "notes": ["Our DFT code projects the states on free atoms' orbitals, made orthogonal by Löwdin's method, and our own script averages over energy, so counts and shares are approximate.", "A shell's centre is the mean energy of the middle 80% of its filled states, over all its element's atoms, and its marks are the means around their 10% and 90% points. Its count includes its share of the bonds, so a formally empty shell has one too.", "Energies are from the valence-band top, and states are counted down to −17 eV. A shell may have gaps between its marks, so its centre is a mean and needn't be a level. Weight in a distant band can pull a mark far out, and the centre too.", "The shares of the highest filled and the lowest empty state are means over any states that are degenerate with them. Those within 0.3 eV can differ, since a flatter band nearby can outweigh that state.", "The empty d shell of Ca is projected on for the shares, and not for the counts.", "The d shell of Ca is wide enough to take in part of the neighbours' states, so its weight in the filled states can be too high.", "These states are calculated without spin–orbit coupling, which would split Hg 5d and Sb 5p.", "The remaining notes are on the crystal's structure and ground state.", "Without spin–orbit coupling, a narrow gap in r²SCAN+rVV10 of a compound of Sb, Te, Hg or Tl can be too wide as well as too narrow."], "caution": "Some of these results are doubtful; see the notes after them.", "values": {"filled_shells": {"K 3p": {"electrons_per_atom": 6.0, "centre_eV": -14.49, "lower_mark_eV": -14.5, "upper_mark_eV": -14.4}, "Hg 5d": {"electrons_per_atom": 10.0, "centre_eV": -6.66, "lower_mark_eV": -7.2, "upper_mark_eV": -6.4}, "Sb 5s": {"electrons_per_atom": 1.8, "centre_eV": -8.27, "lower_mark_eV": -8.9, "upper_mark_eV": -5.4}, "Sb 5p": {"electrons_per_atom": 4.6, "centre_eV": -1.06, "lower_mark_eV": -3.3, "upper_mark_eV": -0.3}}, "shares_within_0.3_eV_of_the_valence_band_top_percent": {"Sb 5p": 81, "Ca 3d": 11, "Hg 5d": 3, "the rest": 5}, "shares_within_0.3_eV_of_the_conduction_band_bottom_percent": {"Sb 5p": 34, "Ca 3d": 18, "the rest": 47}, "shares_of_the_highest_filled_state_percent": {"Sb 5p": 78, "Ca 3d": 18, "Hg 5d": 3, "the rest": 1}, "shares_of_the_lowest_empty_state_percent": {"Sb 5p": 35, "Ca 3d": 18, "the rest": 47}}, "structure": {"cell": {"a": 6.973, "b": 16.344, "c": 7.265}, "sites": [["K", "8j", 0.2291, 0.3252, 0], ["Ca", "4a", 0, 0, 0.25], ["Hg", "4b", 0.5, 0, 0.25], ["Sb", "8j", 0.239, 0.6056, 0]], "relaxed_in": "r²SCAN+rVV10", "starting_structure": "a calculated one from the Alexandria database"}, "ground_state": {"method": "r²SCAN+rVV10", "program": "our DFT code", "energy_above_hull_meV_per_atom": 34, "magnetic_order": "none"}, "notes_on_the_results": {"notes": ["The highest energy at which K 3p holds most of the states is −14.40 eV, and the next band begins 5.20 eV above that.", "The rest of the states lies in shells that aren't named, such as most elements' outer s, or in no orbital, as between the atoms. At the conduction-band bottom it is so large that the named shells are a poor description. Most metals' empty p shells aren't projected on, so their neighbours' counts and shares take in part of that weight."]}, "run_times": {"this_property": ["Our DFT code, r²SCAN+rVV10 single point with density of states, 2 runs (12 atoms, 5×5×5 k-mesh, 9×9×9 k-mesh for the density of states): 61 to 64 s each on 16 vCPUs (Intel Xeon).", "Of these, the runs added for the analysis of the shells (methods run: r²SCAN+rVV10) used 16 vCPU-minutes.", "Of these, the runs added for the analysis of the band edges (methods run: r²SCAN+rVV10) used 17 vCPU-minutes.", "A calculation may also rest on runs that weren't added for it."]}}